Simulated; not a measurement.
{"series": "Core levels after adsorption of OHx on dried amorphous SiO₂, with strained, exposed Si and 1.4 free OH per nm²", "what_changes": "the number of H", "about": "These values are gathered from the members' own records, and the series may have further members that aren't given here. A pair of members is compared in the methods that have both. The methods disagree on it if two put it in opposite orders, each by more than any stated margin, and it's otherwise too close to tell if one is within that margin. Signs are counted likewise. A percentage is null where the mean size is within the margin. Agreement between methods doesn't show that they're right.", "quantities": [{"quantity": "O 1s binding energy from the clean face's vacuum level, in eV", "methods_and_checks": ["Plane-wave PAW DFT in VASP 6.6.1, as the difference of total energies with and without a core hole, corrected on a surface for the hole's periodic images. Each functional takes the same structure, which r²SCAN+rVV10 in our DFT code relaxed, mostly from a learned potential's proposal. Each element's binding energies are tied to one measured line, so the functionals' agreement on their size shows little, and it's their changes between members that test them. The runs have a frozen core, and on our test molecules r²SCAN's 2p shifts of Al, Si, P and S were on average 6 to 7% larger than all-electron PySCF's, by up to 0.6 eV, and some metals' were off by as large a share or more. A small shift whose initial- and final-state parts nearly cancel can be off by a larger one. A member with unlike atoms of an element gives the sort that its note names. Unless the quantity names an element, that atom can be of another element from one member to the next, as the one that binds comes first. Outside metals each face has its own zero, its vacuum level, so a change of binding energy between faces includes that of their potentials, and spectra wouldn't show it as it stands. Members can differ in their site and coverage, and their own records have the known errors."], "members": [{"member": "O", "note": "1s of O, bonded to O and Si of the surface; its own record has a doubt; its sort is unchecked against measurements. Its energy was slow to settle, probably as electrons drifted into a level that the hole pulls down, so every functional's value may include some or all of that transfer.", "HSE06": 539.58, "PBEsol": 539.44}, {"member": "H2O", "note": "1s of O in H2O, bonded to 2 H, and to Si of the surface; its sort is unchecked against measurements", "r²SCAN": 541.67, "HSE06": 541.68, "PBEsol": 541.53}]}, {"quantity": "shift from the substrate's own line, of a surface atom that the species has changed, in eV", "methods_and_checks": ["Plane-wave PAW DFT in VASP 6.6.1, as the difference of total energies with and without a core hole, corrected on a surface for the hole's periodic images. Each functional takes the same structure, which r²SCAN+rVV10 in our DFT code relaxed, mostly from a learned potential's proposal. Each element's binding energies are tied to one measured line, so the functionals' agreement on their size shows little, and it's their changes between members that test them. The runs have a frozen core, and on our test molecules r²SCAN's 2p shifts of Al, Si, P and S were on average 6 to 7% larger than all-electron PySCF's, by up to 0.6 eV, and some metals' were off by as large a share or more. A small shift whose initial- and final-state parts nearly cancel can be off by a larger one. A member with unlike atoms of an element gives the sort that its note names. Unless the quantity names an element, that atom can be of another element from one member to the next, as the one that binds comes first. Outside metals each face has its own zero, its vacuum level, so a change of binding energy between faces includes that of their potentials, and spectra wouldn't show it as it stands. Members can differ in their site and coverage, and their own records have the known errors."], "members": [{"member": "O", "note": "2p3/2 of surface Si bonded to 3 O, and to O of the species; its sort is unchecked against measurements", "r²SCAN": 0.2, "HSE06": 0.24, "PBEsol": 0.2}, {"member": "H2O", "note": "2p3/2 of surface Si bonded to 4 O, and to O of the species; its sort is unchecked against measurements", "r²SCAN": 0.66, "HSE06": 0.69, "PBEsol": 0.65}], "agreement": {"margin": 0.1, "all methods": {"on_each_member's_sign": {"agree": 2, "disagree": 0}, "on_each_pair's_order": {"agree": 1, "disagree": 0}}, "HSE06 against r²SCAN": {"on_each_member's_sign": {"agree": 2, "disagree": 0}, "on_each_pair's_order": {"agree": 1, "disagree": 0}, "mean_difference": 0.035, "mean_absolute_difference_as_percent_of_the_mean_size": 8.1, "mean_absolute_difference_in_changes_between_members_as_percent_of_their_mean_size": 2.2}, "PBEsol against r²SCAN": {"on_each_member's_sign": {"agree": 2, "disagree": 0}, "on_each_pair's_order": {"agree": 1, "disagree": 0}, "mean_difference": -0.005, "mean_absolute_difference_as_percent_of_the_mean_size": 1.2, "mean_absolute_difference_in_changes_between_members_as_percent_of_their_mean_size": 2.2}}}]}